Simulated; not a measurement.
{"property": "capture of carriers at a defect's level", "host": "quartz-type GeO₂", "formula": "GeO2", "space_group": "P3_121", "defect": "Al on a site of Ge", "symbol": "Al_Ge", "level": "(+1/0)", "method": "Every value is calculated by DFT, and not measured, in our plane-wave PAW DFT code. Each is under its method's name: the screened hybrid HSE06; DD-r²SCAN, which is r²SCAN with a share of 1/ε∞ = 0.339 of unscreened exact exchange; the middle-range hybrid HISS; or plain r²SCAN, whose gap is too narrow. The cell has 126 sites, on r²SCAN's lattice, with one mean-value k-point and smooth cutoffs centred on 510 eV (HSE06 and HISS) and 540 eV (DD-r²SCAN and r²SCAN). Each charge's start came from a search of many sites, shapes and spins in r²SCAN and HSE06, on an earlier build. HSE06 relaxed those starts. To find two states that a downhill path joins, one charge's structure is then given the other charge and relaxed. Each method relaxed both states at those spins, and followed each along the line through the minima, with closed shells kept unpolarised. Lower electronic states were searched for at both minima's structures, and not at the other points. The points take a looser SCF tolerance than the default, which moved a test's energy by under 0.2 meV. Where the carrier leaves its orbital on the defect, the difference of the two curves is extended as a straight line. Levels have Kumagai and Oba's correction (Phys. Rev. B 89, 195205), and count from that method's own band edges. The ions beyond the cell are added, as a second vibration that a point charge displaces, to the relaxation energies, Huang–Rhys factors, light, barriers and cross-sections. Cross-sections follow Alkauskas, Yan and Van de Walle (Phys. Rev. B 90, 075202), on each method's anharmonic curves. All take HSE06's electron–phonon coupling with the bands within 26 meV of the edge, uncorrected for the cell's charge, and a point charge's Sommerfeld factor at HSE06's harmonic mean mass. That analysis is by our own code. There is no spin–orbit coupling, dispersion term, vibrational entropy or narrowing of the gap by vibrations.", "lab_check": {"result": "This kind missed most of the marks that were set before it was compared with measurements. Only its levels passed. The figures are HSE06's, mostly for Si, Ge and GaN, and no gate oxide or silicon nitride was checked.", "levels": "Passed in HSE06 and DD-r²SCAN, and missed in the other two. 55 of 57 were found, and missed by 0.13 eV on average (10% of the gap), and by up to 0.67. DD-r²SCAN's missed by 0.13, HISS's by 0.18 and r²SCAN's by 0.28. Differences within a host missed by 0.14 eV, which is 90% of their mean size, though those over 0.2 eV had the right sign in 93% of pairs. The only three in oxides (Ga₂O₃ and ZnO) were all about 0.4 eV too shallow (34 to 71% of their depth). HSE06's gaps of GaN and AlN are 8% too narrow, and the other hybrids' 5 to 16% too wide. Oxides' gaps may be further off.", "relaxation_energies": "Missed. 20 were too large by 0.17 eV on average (53% of the measured mean), as an offset and not a factor, and the other hybrids' were larger still. In GaN about 0.07 eV of that comes from how the measured ones are defined. Changes within a host were good to 28%, and those over 0.1 eV had the right sign in 96% of pairs. Ten phonon energies were 37% too low, largely as they leave out the ions beyond the cell.", "light": "Missed. All 16 energies were too low, by 0.45 eV on average (17%; DD-r²SCAN's missed by 12% and HISS's by 11%) and by up to 1.3 in ZnO, though changes over 0.2 eV within a host all had the right sign. Ten widths in GaN were within 11% on average, but their order was unreliable.", "cross_sections": "Missed badly. 30 of 44 got a value. The 16 that release under three times their relaxation energy were off by a median factor of 10, and by up to 10⁵. The other 14 were off by a median factor of about 6,000, and by up to 10¹⁰ or more, nearly all too low, as were all 7 at attractive centres.", "barriers": "Missed. The cross-sections' own had a value for only 11, which missed by 0.02 eV on average, or as much as their size. Of the 16 classical barriers on the curves, 8 were under 0.1 eV, and the rest were 0.12 to 2.3 eV. So a high barrier or a small cross-section here doesn't show that the real capture is slow."}, "known_error": "A random sample, of 69 levels of 25 defects, was repeated in HSE06 in a cell about twice as large, at one k-point. In gaps over 2 eV the levels moved by 0.3% of the gap on average, the relaxation energies by 1.5% of their mean and the barriers by 5% of theirs. In narrower gaps those were 1.3%, 7% and 27%, the last mostly in a few cases. Cross-sections typically moved under twofold, but at worst by over 10⁵ (in Ge). By the later, fuller set of those repeats, about one in nine distances between the minima, and one in seven Huang–Rhys factors, moved by 10% or more. Searching 26 crossings in all coordinates changed their barriers by about 20% of their mean, and lowered 5 by over 0.1 eV. In a small cell, VASP's HSE06 repeated 172 sums of the two relaxation energies to 0.3% of their mean in the wider gaps, and to 0.5% in the narrower. In one more it ended in another electronic state, and was 55% higher. A barrier that rests on an extended curve is rough. Searching 61 defects again, with three times the random moves, found a lower state at 7 of their 183 stable charges (4%).", "definitions": "Q is the mass-weighted distance along the straight line from the higher charge's minimum (x = 0) to the lower's (x = 1). A charge's relaxation energy is its energy at the other's structure above its own minimum. Its phonon energy is from the cell's curvature along Q about that minimum, and its Huang–Rhys factor counts the phonons in its relaxation. A barrier on the curves is the least classical energy at which the two states meet, with the carrier at its band's edge. Tunnelling or a crossing off the line can make a real activation energy far lower, and a repulsive centre's field adds to it. Marcus's is (released − λ)²/4λ, for the mean relaxation energy λ, where the two are within twofold. A capture is inverted if it releases more than the final charge's relaxation energy. Light's energies are vertical ones, between the level and that band's edge. They're given where they lie in the gap and both charges keep the carrier on the defect, and don't show that it glows. A width is at half height, for a Gaussian. It takes one vibration along the line for all those in the cell, and so is narrower than they would give wherever soft and stiff ones both take part. A cross-section is for direct capture by many phonons alone, into one final structure, and is the coefficient over √(3kT/m), with the density-of-states mass. It leaves out capture through excited or hydrogen-like states, other vibrations, Auger capture and light, so a real one can be far larger. The carrier is taken to be in its band, though many oxides trap holes by themselves. A host's atom between the sites, with an empty site beside it, has sometimes just swung aside by about 1 Å, with its bonds whole. A small v is a vacancy.", "notes_with_values_in_HSE06_unless_they_name_another_method": ["Some of these results are doubtful; see the notes after them."], "band_gap_eV": {"HSE06": 5.58, "DD-r²SCAN": 7.82, "HISS": 6.91, "r²SCAN": 4.22}, "level_above_valence_band_eV": {"HSE06": 0.61, "DD-r²SCAN": 1.87, "HISS": 1.23, "r²SCAN": -0.09}, "distance_between_the_minima_u½Å": {"HSE06": 2.78, "DD-r²SCAN": 2.85, "HISS": 2.86, "r²SCAN": 1.51}, "longest_move_of_an_atom_Å": {"HSE06": 0.19, "DD-r²SCAN": 0.2, "HISS": 0.2, "r²SCAN": 0.12}, "part_of_each_relaxation_energy_from_ions_beyond_the_cell_eV": 0.29, "states": [{"charge": 1, "net_spin_μB": 2, "structure_in_HSE06": "One Al lies on a 4-fold site of Ge, with 4 O at 1.68 to 1.84 Å.", "relaxation_is_a_rough_one_from_an_extended_curve_in": "r²SCAN", "relaxation_energy_eV": {"HSE06": 0.82, "DD-r²SCAN": 1.36, "HISS": 1.32, "r²SCAN": 0.39}, "phonon_energy_meV": {"HSE06": 28, "DD-r²SCAN": 32, "HISS": 32, "r²SCAN": 18}, "Huang_Rhys_factor": {"HSE06": 22.0, "DD-r²SCAN": 36.0, "HISS": 35.0, "r²SCAN": 8.6}}, {"charge": 0, "net_spin_μB": 1, "structure_in_HSE06": "One Al lies on a 4-fold site of Ge, with 4 O at 1.71 to 1.88 Å.", "relaxation_energy_eV": {"HSE06": 1.28, "DD-r²SCAN": 1.67, "HISS": 1.68, "r²SCAN": 0.45}, "phonon_energy_meV": {"HSE06": 38, "DD-r²SCAN": 41, "HISS": 41, "r²SCAN": 24}, "Huang_Rhys_factor": {"HSE06": 29.0, "DD-r²SCAN": 37.0, "HISS": 37.0, "r²SCAN": 9.9}}], "electron_capture": {"reaction": "Al_Ge(+1) + e⁻ → Al_Ge(0)", "centre": "attractive", "energy_released_eV": {"HSE06": 4.97, "DD-r²SCAN": 5.95, "HISS": 5.68, "r²SCAN": 4.31}, "barrier_rests_on_an_extended_curve_in": "HSE06, DD-r²SCAN, HISS and r²SCAN", "barrier_on_the_curves_eV": {"HSE06": "2.3 to over 2.5, by where the extension begins", "r²SCAN": "over 2.5"}, "Marcus's_barrier_eV": {"HSE06": "over 2.5", "DD-r²SCAN": "over 2.5", "HISS": "over 2.5", "r²SCAN": "over 2.5"}, "emitted_light_eV": {"HSE06": 3.69, "DD-r²SCAN": 4.28, "HISS": 3.99, "r²SCAN": 3.86}, "its_width_at_0_K_eV": {"DD-r²SCAN": 0.65, "HISS": 0.65, "r²SCAN": 0.41}, "absorbed_light_that_frees_the_carrier_eV": {"DD-r²SCAN": 7.32}, "doubts_on_the_cross_section": "An attractive centre often captures much faster through its hydrogen-like states.", "direct_multiphonon_cross_section_at_300_K_cm²": {"DD-r²SCAN": "under 1e-24", "HISS": "under 1e-24", "r²SCAN": "under 1e-24"}, "in_HSE06": {"coupling_eV_per_u½Å": 0.0091, "coupling_taken_at": "Al_Ge(0)", "Sommerfeld_factor_at_300_K": 18.0}}, "hole_capture": {"reaction": "Al_Ge(0) + h⁺ → Al_Ge(+1)", "centre": "neutral", "energy_released_eV": {"HSE06": 0.61, "DD-r²SCAN": 1.87, "HISS": 1.23, "r²SCAN": -0.09}, "barrier_rests_on_an_extended_curve_in": "DD-r²SCAN, HISS and r²SCAN", "barrier_on_the_curves_eV": {"HSE06": 0.03, "DD-r²SCAN": 0.04, "HISS": 0.01}, "Marcus's_barrier_eV": {"HSE06": 0.05, "DD-r²SCAN": 0.02, "HISS": 0.01, "r²SCAN": 0.16}, "emitted_light_eV": {"DD-r²SCAN": 0.51}, "absorbed_light_that_frees_the_carrier_eV": {"HSE06": 1.89, "DD-r²SCAN": 3.54, "HISS": 2.92, "r²SCAN": 0.36}, "doubts_on_the_cross_section": "The coupling was taken at a minimum beyond the stretch over which the curves follow one orbital, so it may be another orbital's. The coupling is that of one of several orbitals of nearly the same energy, so the carrier's own may differ. A value over 4.2e-15 cm² passes what s-wave scattering allows at 300 K, so it only shows that the capture is very fast.", "direct_multiphonon_cross_section_at_300_K_cm²": {"HSE06": 1.4e-14, "DD-r²SCAN": 6.3e-15, "HISS": 1.3e-14, "r²SCAN": 1.2e-17}, "its_range_among_the_hybrids_in_decades": 0.3, "in_HSE06": {"coupling_eV_per_u½Å": 0.018, "coupling_taken_at": "Al_Ge(+1)", "Sommerfeld_factor_at_300_K": 1.0, "coefficient_at_300_K_cm³_per_s": 5e-08, "cross_section_cm²": {"150 K": 2e-14, "450 K": 1.1e-14}, "its_activation_energy_near_300_K_eV": -0.01}}, "agreement_between_methods": {"the_level_lies": {"in the gap's lower half": "HSE06, DD-r²SCAN and HISS", "outside the gap": "r²SCAN"}, "the_lower_barrier_on_the_curves_is": {"the hole's": "DD-r²SCAN, HISS and r²SCAN"}, "the_electron's_capture_is": {"inverted": "HSE06, DD-r²SCAN, HISS and r²SCAN"}, "the_hole's_capture_is": {"not inverted": "HSE06, HISS and r²SCAN", "inverted": "DD-r²SCAN"}, "range_of_λ_among_the_hybrids_as_percent_of_its_mean": 34}, "atoms_in_HSE06": {"orbital_that_takes_the_carrier": "By Löwdin's projections at x = 0.5 and one k-point, which can make like atoms differ, it has 64% on O3 (mostly p), 10% on O2 (mostly p), 6% on O6 (mostly p) and 6% on O1 (mostly p), and 2% on the half of the atoms that is furthest from the defect.", "bonds_and_near_distances_that_change_most_Å_from_+1_to_0": ["Ge1–O3 1.860 → 1.710", "O3–Al1 1.842 → 1.712", "Ge1–O7 1.708 → 1.747", "Ge1–O5 1.711 → 1.748", "O4–Al1 1.842 → 1.877", "O1–Al1 1.683 → 1.717"], "columns": "atom | place at x = 0, in Å from the defect's middle | move to x = 1, in Å | moments at x = 0 and 1, in μB | Bader charges likewise", "nearest_atoms": ["Al1 | 0.00 0.00 0.00 | -0.07 0.16 0.03 | 0.03 0.01 | 2.57 2.58", "O1 | -0.81 -0.41 -1.42 | 0.04 -0.06 0.01 | 0.07 0.03 | -1.44 -1.44", "O2 | 0.05 -0.91 1.42 | 0.00 0.01 -0.05 | 0.07 0.05 | -1.43 -1.44", "O3 | -0.50 1.65 0.66 | -0.06 0.07 -0.12 | 0.81 0.01 | -0.84 -1.46", "O4 | 1.68 0.39 -0.65 | 0.00 0.01 0.05 | 0.81 0.81 | -0.84 -0.83", "Ge1 | -1.66 2.15 2.03 | 0.13 -0.02 -0.14 | 0.02 0.00 | 2.58 2.59", "O5 | -2.60 0.79 2.47 | 0.03 0.04 -0.05 | 0.00 0.00 | -1.29 -1.30", "O6 | -0.52 2.53 3.25 | -0.06 -0.01 0.05 | 0.04 0.00 | -1.26 -1.30", "O7 | -2.61 3.37 1.30 | 0.04 0.08 0.12 | 0.02 0.00 | -1.28 -1.30"]}, "curves_in_HSE06": {"columns": "x | Q in u½Å | the cell's energy in eV above its own minimum, of Al_Ge(+1) | of Al_Ge(0). Brackets mark a point that the curve leaves out, as one charge's electrons are changing their state there or before it, and a dash one that wasn't obtained.", "points": ["-1.90 | -5.28 | 2.594 | –", "-1.38 | -3.83 | 1.392 | –", "-0.89 | -2.48 | 0.594 | –", "-0.44 | -1.23 | 0.147 | (1.407)", "0.00 | 0.00 | 0.000 | (0.988)", "0.25 | 0.70 | 0.046 | 0.645", "0.50 | 1.39 | 0.173 | 0.305", "0.75 | 2.09 | 0.347 | 0.080", "1.00 | 2.78 | 0.526 | 0.000", "1.33 | 3.72 | (0.802) | 0.155", "1.65 | 4.60 | (1.287) | 0.615", "1.97 | 5.49 | – | 1.413", "2.30 | 6.40 | – | 2.611"]}, "host_crystal": {"primitive_cell_Å": ["4.9873 0.0000 0.0000", "-2.4936 4.3191 0.0000", "0.0000 0.0000 5.6746"], "supercell_matrix": [[0, 1, -2], [2, -1, 0], [-3, -2, 0]], "nearest_image_Å": 12.4, "means_over_directions_in_r²SCAN": {"optical_permittivity": 2.95, "static_permittivity": 5.92, "mean_longitudinal_optical_phonon_meV": 88}, "masses_of_one_band_and_valley_in_HSE06": {"electron": {"density_of_states": 0.41, "harmonic_mean": 0.41}, "hole": {"density_of_states": 10.0, "harmonic_mean": 4.3}}}, "notes_on_the_results": {"notes_with_values_in_HSE06_unless_they_name_another_method": ["This Al_Ge(0) lies 0.07 eV above the lowest that was found at that charge, and so is metastable. The level between the two charges' lowest states is at 0.54 eV from the valence band's edge.", "In HSE06 the range of the electron's barrier includes an extension from a point at which two orbitals seem to mix, which tends to be too high.", "In HSE06, DD-r²SCAN and HISS the carrier changes its orbital on the defect between the minima. The curves keep to one orbital, so barriers beyond that change are less sure.", "In r²SCAN the level lies outside the gap, so one of the two charges would give up its carrier to a band."]}, "run_times": ["HSE06 relaxation and search for lower electronic states in our DFT code, 4 runs (126 atoms): 26 to 65 s each on one H100.", "HSE06 in our DFT code: both charges' relaxations, the points of both curves, and the searches for lower electronic states (126 atoms): 223 s on one H100.", "HSE06 relaxation of the perfect supercell, and band edges in the primitive cell, in our DFT code (126 atoms): 12 s on one H100.", "HSE06 electron–phonon couplings with the band edges in our DFT code (126 atoms): 156 s on one H100.", "DD-r²SCAN in our DFT code: both charges' relaxations, the points of both curves, and the searches for lower electronic states (126 atoms): 374 s on one H100.", "DD-r²SCAN relaxation of the perfect supercell, and band edges in the primitive cell, in our DFT code (126 atoms): 15 s on one H100.", "HISS in our DFT code: both charges' relaxations, the points of both curves, and the searches for lower electronic states (126 atoms): 319 s on one H100.", "HISS relaxation of the perfect supercell, and band edges in the primitive cell, in our DFT code (126 atoms): 29 s on one H100.", "r²SCAN in our DFT code: both charges' relaxations, the points of both curves, and the searches for lower electronic states (126 atoms): 960 s on 32 vCPUs (AMD EPYC 9755).", "r²SCAN relaxation of the perfect supercell, and band edges in the primitive cell, in our DFT code (126 atoms): 13 s on 32 vCPUs (AMD EPYC)."]}